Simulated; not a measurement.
{"formula": "La2NiAu", "space_group": "P2_1/m", "property": "orbital make-up of the electronic states", "method": {"name": "r²SCAN, with Löwdin's projections of the states", "program": "our DFT code", "known_error": "In our tests on 61 crystals, our DFT code and VASP agreed within 0.05 eV on a centre and 1 point on a share nine times in ten, but another choice of orbitals often changes a share by 10 to 60% of itself, and typically moves a centre by 0.1 eV, or by 0.3 for an early metal's d and 0.7 for a metal's p."}, "notes": ["Our DFT code projects the states on free atoms' orbitals, made orthogonal by Löwdin's method, and our own script averages over energy, so counts and shares are approximate.", "A shell's centre is the mean energy of the middle 80% of its filled states, over all its element's atoms, and its marks are the means around their 10% and 90% points. Its count includes its share of the bonds, so a formally empty shell has one too.", "Energies are from the Fermi level, and states are counted down to −12 eV, or −17 for La 5d. A shell may have gaps between its marks, so its centre is a mean and needn't be a level. Weight in a distant band can pull a mark far out, and the centre too.", "Densities of states are of both spins, and are converged to about 5%, except beside narrow peaks and in dips. Those at the Fermi level are averaged over about 0.1 eV, so beside a steep edge they take in its tail.", "The rest of the states lies in shells that aren't named, such as most elements' outer s, or in no orbital, as between the atoms. Most metals' empty p shells aren't projected on, so their neighbours' counts and shares take in part of that weight.", "The d shell of La is wide enough to take in part of the neighbours' states, so its weight in the filled states and at the Fermi level can be too high.", "The f shell of La is empty in the free atom, so its count is mixed in from other states, and its weight in the filled states and at the Fermi level depends much on the projection.", "These states are calculated without spin–orbit coupling, which would split Au 5d."], "caution": "The crystal's structure or ground state is in some doubt; see the notes after the results.", "values": {"filled_shells": {"La 5d": {"electrons_per_atom": 2.3, "centre_eV": -1.98, "lower_mark_eV": -5.1, "upper_mark_eV": -0.2}, "La 4f": {"electrons_per_atom": 0.2, "centre_eV": -1.74, "lower_mark_eV": -5.1, "upper_mark_eV": -0.2}, "Ni 3d": {"electrons_per_atom": 8.9, "centre_eV": -1.74, "lower_mark_eV": -2.0, "upper_mark_eV": -1.4}, "Au 5d": {"electrons_per_atom": 9.5, "centre_eV": -5.19, "lower_mark_eV": -5.4, "upper_mark_eV": -4.8}}, "states_at_the_fermi_level_per_eV_per_atom": 0.79, "mean_states_per_eV_per_atom_in_ranges_from_the_fermi_level": {"−1.5 to 0 eV": 0.6, "−0.3 to 0 eV": 0.8, "0 to 0.3 eV": 0.82, "0 to 1.5 eV": 1.18}, "shares_at_the_fermi_level_percent": {"La 5d": 62, "Ni 3d": 8, "La 4f": 6, "Au 5d": 2, "the rest": 22}, "states_at_the_fermi_level_per_eV_per_atom_of_its_element": {"La 5d": 0.98, "La 4f": 0.095, "Ni 3d": 0.24, "Au 5d": 0.052}}, "structure": {"cell": {"a": 6.188, "b": 4.379, "c": 7.978, "beta": 109.45}, "sites": [["La", "2e", 0.226, 0.25, 0.4441], ["La", "2e", 0.2276, 0.25, 0.9166], ["Ni", "2e", 0.6842, 0.25, 0.2944], ["Au", "2e", 0.6598, 0.25, 0.7911]], "relaxed_in": "r²SCAN", "starting_structure": "a calculated one from the Alexandria database"}, "ground_state": {"method": "r²SCAN", "program": "our DFT code", "energy_above_hull_meV_per_atom": 30, "magnetic_order": "none"}, "notes_on_the_results": {"notes": ["Within 1.5 eV of the Fermi level the density of states, per eV and atom and averaged over about 0.1 eV, is highest (2.61) at the lower end of that range. Within 1.5 eV of the Fermi level it is lowest (0.19) at −1.25 eV.", "The remaining notes are on the crystal's structure and ground state.", "The crystal lies 30 meV per atom above another structure of this formula, one built by analogy with a form of La₂NiSb, in space group Pnma."]}, "run_times": {"this_property": ["Our DFT code, r²SCAN single point with density of states (8 atoms, 240 k-points, 1,485-point k-mesh for the density of states): 57 s on 16 vCPUs (Intel Xeon)."]}}